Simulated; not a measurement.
{"formula": "CsB7O10(OH)2", "space_group": "C2/c", "property": "band gap under pressure", "method": {"name": "r²SCAN, from cells of slightly less and more volume with the shape and atoms relaxed, at 0 K", "program": "dft", "known_error": "In our tests of r²SCAN on nine mostly stiff crystals without moments, the gap's dE/d ln V was on average 1.0 eV from the measured one and its dE/dP 7 meV per GPa, though a soft crystal's error per GPa can be many times that."}, "notes": ["The remaining notes are on the crystal's structure and ground state.", "The gap in r²SCAN is typically 20 to 30% too narrow, by our tests."], "values": {"gap_slope_with_pressure_meV_per_GPa": 97.8, "gap_slope_with_log_volume_eV": -3.29, "least_direct_gap_slope_with_log_volume_eV": -3.2, "hydrostatic_bulk_modulus_GPa": 33.6}, "structure": {"cell": {"a": 9.111, "b": 9.582, "c": 11.967, "beta": 97.97}, "sites": [["Cs", "4e", 0, 0.1874, 0.25], ["H", "8f", 0.1438, 0.4619, 0.8083], ["B", "4e", 0, 0.7785, 0.25], ["B", "8f", 0.078, 0.1631, 0.9485], ["B", "8f", 0.1096, 0.3359, 0.5952], ["B", "8f", 0.2241, 0.4976, 0.4659], ["O", "8f", 0.0136, 0.2648, 0.5155], ["O", "8f", 0.0767, 0.134, 0.8389], ["O", "8f", 0.1109, 0.3135, 0.7069], ["O", "8f", 0.1321, 0.4718, 0.3686], ["O", "8f", 0.1665, 0.0967, 0.0351], ["O", "8f", 0.212, 0.4269, 0.5632]], "relaxed_in": "r²SCAN", "starting_structure": "a measured one from the Crystallography Open Database"}, "ground_state": {"method": "r²SCAN", "program": "dft", "energy_above_hull_meV_per_atom": 0, "band_gap_eV": 6.56, "magnetic_order": "none"}, "notes_on_the_results": {"notes": ["With 2% less and more volume (steps of 0.02 in ln V), and the shape and atoms relaxed, the pressure changes by +0.69 and −0.65 GPa, which is a bulk modulus of 33.6 GPa. Each 1% of volume changes a by 0.67%, b by −0.13% and c by 0.51%, and the angles too.", "The r²SCAN gap changes by +67 meV when squeezed and by −64 meV when stretched, so dE/d ln V is −3.29 eV and dE/dP is 97.8 meV per GPa.", "The least direct gap changes by +65 meV when squeezed and by −63 meV when stretched, so its dE/d ln V is −3.20 eV and its dE/dP is 95.4 meV per GPa."]}, "run_times": {"this_property": ["r²SCAN relaxation in a fixed cell, 9 runs (44 atoms, 96 k-points): from 22 s (3 steps) to 56 s (6 steps) on 16 vCPUs (AMD EPYC), summing to 5.7 min.", "r²SCAN single point with band energies, 3 runs (44 atoms, 18 k-points, bands at 52 k-points): 16 to 20 s each on 16 vCPUs (AMD EPYC), summing to 53 s.", "Together these used 1.8 vCPU-hours."]}}